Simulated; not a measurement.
{"formula": "Zn2SiO4", "space_group": "Pnma", "property": "surface energy and band edges", "of": {"face": "(0 1 1)", "termination": "O, with Zn at 0.28 Å, O at 0.60 Å and ZnO at 0.92 Å beneath it as cut"}, "method": {"name": "r²SCAN on a slab, with HSE06 for the band edges that are marked so", "program": "dft", "known_error": "In our tests on ten faces, ionisation energies were on average 0.4 eV off in HSE06 and 0.8 in r²SCAN, and up to 1.1 and 1.7 too low (MgO), and seven faces' affinities 0.3 and 0.4 eV off on average, and up to 0.9 and 1.2; the surface energy is untested."}, "notes": ["Those differ slightly, which adds to the error of any difference between the runs, and can by itself fail a check.", "The band edges are the crystal's own, and leave out the face's states in the gap.", "The cut breaks 9.3 Zn–O (1.96 Å) bonds per nm², for the two new faces together.", "The slab is bare and stoichiometric. A learned potential (PET-OMat) chose its cut and starting positions, from which r²SCAN relaxed it, with its middle held. A reconstruction may have been missed.", "The remaining notes are on the crystal's structure and ground state.", "The measured crystal that matches it was made under high pressure, and may be only metastable at normal pressure.", "A real form can lie above another if it is made at high pressure or temperature. DFT can also misrank two forms, as r²SCAN puts rutile above anatase, and hcp Co above bcc.", "The gap in r²SCAN is typically 20 to 30% too narrow, by our tests."], "caution": "The crystal's structure or ground state is in some doubt; see the notes after the results.", "structure": {"cell": {"a": 10.279, "b": 6.657, "c": 5.064}, "sites": [["Zn", "8d", 0.156, 0.0004, 0.1755], ["Si", "4c", 0.4079, 0.25, 0.1767], ["O", "4c", 0.0606, 0.25, 0.2383], ["O", "4c", 0.3878, 0.25, 0.8567], ["O", "8d", 0.1629, 0.5497, 0.795]], "relaxed_in": "r²SCAN", "starting_structure": "a measured one from the Crystallography Open Database", "slab": {"atoms": 140, "thickness_A": 20.2, "surface_cell": {"a": 8.36, "b": 10.28, "gamma": 90.0}}}, "values": {"surface_energy_J_per_m2": 0.88, "ionisation_energy_eV": 7.51, "electron_affinity_eV": 4.14, "ionisation_energy_hse06_eV": 8.39, "electron_affinity_hse06_eV": 3.68, "gap_at_face_eV": 3.13, "filled_surface_states_above_valence_top_eV": 0.24, "tensile_surface_stress_averaged_over_directions_N_per_m": -0.6, "outer_atoms_move_out_from_slab_middle_A": {"O": 0.01}}, "ground_state": {"method": "r²SCAN", "program": "dft", "energy_above_hull_meV_per_atom": 14, "magnetic_order": "none"}, "notes_on_the_results": {"notes": ["The remaining notes are on the crystal's structure and ground state.", "The crystal lies 14 meV per atom above another structure of this formula, a measured one (COD 9007627) in space group R-3."]}, "run_times": {"this_property": ["The learned potential PET-OMat, first guess at the structure, which DFT may not use (28 atoms): 9 s on 4 vCPUs (AMD EPYC).", "The learned potential PET-OMat, screening and relaxations of candidate slabs, 4 runs: from 79 s (at most 128 atoms, 1 face) to 10 min (at most 128 atoms, 12 faces) on 16 vCPUs (AMD EPYC), summing to 18 min.", "r²SCAN relaxation in a fixed cell, 6 runs (cell with vacuum, 5 steps): from 12 s (28 atoms, 12 k-points) to 55 s (140 atoms, 4 k-points) on 16 vCPUs (AMD EPYC), summing to 3.5 min.", "r²SCAN single point, 7 runs (cell with vacuum): from 17 s (84 atoms, 3 k-points) to 66 s (140 atoms, 8 k-points) on 16 vCPUs (AMD EPYC), summing to 3.8 min.", "r²SCAN single point, 5 runs (28 atoms): from 9 s (6 k-points, cell with vacuum) to 27 s (16 k-points, cell with vacuum) on 4 vCPUs (AMD EPYC), summing to 83 s.", "r²SCAN single point with band energies, 3 runs (cell with vacuum): from 43 s (56 atoms, 16 k-points, bands at 22 k-points) to 2.4 min (140 atoms, 8 k-points, bands at 18 k-points) on 16 vCPUs (AMD EPYC), summing to 4.7 min.", "r²SCAN single point with band energies, 2 runs (28 atoms, bands at 1 k-point): 10 s (18 k-points) and 12 s (24 k-points) on 4 vCPUs (AMD EPYC).", "HSE06 single point (28 atoms, 18 k-points): 15 s on 16 vCPUs (AMD EPYC).", "HSE06 single point, 2 runs (cell with vacuum): 96 s (28 atoms, 6 k-points) and 55 min (84 atoms, 3 k-points) on 16 vCPUs (AMD EPYC).", "HSE06 single point (84 atoms, 4 k-points, cell with vacuum): 25 min on 32 vCPUs (AMD EPYC).", "Together these used 37 vCPU-hours.", "These runs were for 3 cuts of its faces together."]}}